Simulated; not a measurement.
{"formula": "Mg2CrGa3", "space_group": "Cmcm", "property": "altermagnetism and spin splitting", "method": {"name": "r²SCAN", "program": "dft", "known_error": "Its classing of a given order agreed with a second analysis for all 137 antiferromagnets in our tests, so it is as sure as the calculated order and structure."}, "notes": ["The remaining notes are on the crystal's structure and ground state.", "r²SCAN can give a metal moments that are too large, or that the real one lacks, and can choose the wrong order."], "values": {"is_altermagnet": false, "largest_spin_moment_within_a_sphere_μB": 2.93}, "structure": {"cell": {"a": 5.483, "b": 8.761, "c": 8.594}, "sites": [["Mg", "8f", 0, 0.3253, 0.0674], ["Cr", "4c", 0, 0.8391, 0.25], ["Ga", "4a", 0, 0, 0], ["Ga", "8g", 0.2357, 0.5863, 0.25]], "relaxed_in": "r²SCAN", "starting_structure": "a calculated one, made by putting other elements into a structure from the Materials Project or the Crystallography Open Database and relaxing it with the learned potential PET-OMat"}, "ground_state": {"method": "r²SCAN", "program": "dft", "energy_above_hull_meV_per_atom": 0, "magnetic_order": "antiferromagnetic"}, "notes_on_the_results": {"notes": ["In the calculated order, spins are opposed in all of the Cr–Cr pairs at 5.14 Å and in all at 5.17 Å. The real crystal's pattern can be another.", "It isn't an altermagnet, since a translation takes one spin's atoms to the other's, which makes the two spins' bands the same at every k-point. None of the orders that were searched is one."]}}